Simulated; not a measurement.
{"formula": "C20H24N2O14Rb2", "space_group": "P-1", "property": "refractive index and optical absorption", "method": {"name": "r²SCAN+rVV10 by independent particles, moved to HSE06's gap, without excitons, local fields, phonons or spin–orbit coupling", "program": "dft", "known_error": "In our tests on 54 crystals with direct gaps over 1.2 eV, it missed the refractive index measured below the gap by 3% on average, while Abbe numbers were about a quarter too high, and absorption near the edge was often only half the measured."}, "notes": ["Local fields would lower the index and the absorption most for light polarised perpendicular to its layers. In our tests on four layered semiconductors, that index less the one within the layers was 0.2 to 0.6 too high, so a large birefringence may be half the real one, and a small one many times too small or of the wrong sign.", "The onsets share the error of HSE06's gap. In our tests on 150 semiconductors to which it gave 1 to 4 eV, HSE06 missed the measured gap by 0.3 eV on average, and was up to about 1 eV too narrow in ionic ones.", "The remaining notes are on the crystal's structure and ground state.", "The gap in r²SCAN+rVV10 is typically 20 to 30% too narrow, by our tests."], "caution": "Some of these results are doubtful; see the notes after them.", "values": {"refractive_index_at_long_wavelengths": 1.77, "electronic_permittivity": 3.12, "refractive_index_at_589_nm": 1.88, "refractive_index_at_589_nm_by_polarisation": {"at 13° from b": 1.55, "at 52° from a": 1.97, "at 35° from c": 2.08}, "birefringence_at_long_wavelengths": 0.351, "birefringence_at_589_nm": 0.526, "abbe_number": null, "onset_of_direct_absorption_at_1_per_μm_eV": 2.83, "onset_above_band_gap_eV": 0.28, "onset_of_direct_absorption_at_10_per_μm_eV": 2.86, "direct_absorption_at_589_nm_per_μm": 0, "efficiency_of_an_ideal_solar_cell_0.5_μm_thick_by_direct_absorption_percent": 5.9}, "structure": {"cell": {"a": 5.821, "b": 6.591, "c": 17.419, "alpha": 96.84, "beta": 92.44, "gamma": 115.51}, "sites": [["Rb", "2i", 0.1212, 0.2128, 0.3991], ["C", "2i", 0.0677, 0.1383, 0.1034], ["C", "2i", 0.0665, 0.0001, 0.9669], ["C", "2i", 0.0694, 0.8665, 0.8271], ["C", "2i", 0.3145, 0.7678, 0.3364], ["C", "2i", 0.3279, 0.2747, 0.1073], ["C", "2i", 0.3309, 0.1408, 0.9724], ["C", "2i", 0.4592, 0.2769, 0.0418], ["C", "2i", 0.4714, 0.1397, 0.9043], ["C", "2i", 0.4754, -0.0037, 0.7689], ["C", "2i", 0.4952, 0.806, 0.2736], ["O", "2i", 0.0409, 0.2355, 0.2369], ["O", "2i", 0.1194, 0.8019, 0.3242], ["O", "2i", 0.1303, 0.3601, 0.8262], ["O", "2i", 0.1934, 0.3073, 0.5641], ["O", "2i", 0.2986, 0.7381, 0.0933], ["O", "2i", 0.3515, 0.7599, 0.5589], ["O", "2i", 0.3606, 0.6938, 0.3957], ["N", "2i", 0.3348, 0.9929, 0.8371], ["H", "2i", -0.0157, 0.3342, 0.8554], ["H", "2i", 0.0528, 0.309, 0.7724], ["H", "2i", 0.0786, 0.279, 0.6059], ["H", "2i", 0.2867, 0.5957, 0.5602], ["H", "2i", 0.351, 0.3005, 0.5843], ["H", "2i", 0.3192, 0.1757, 0.7028], ["H", "2i", 0.3454, 0.7687, 0.5035], ["H", "2i", 0.3379, 0.9888, 0.211], ["H", "2i", 0.3369, 0.616, 0.9544], ["H", "2i", 0.3697, 0.8334, 0.7315], ["H", "2i", 0.4346, 0.3798, 0.1611], ["H", "2i", 0.411, 0.6481, 0.232]], "relaxed_in": "r²SCAN+rVV10", "starting_structure": "a measured one from the Crystallography Open Database"}, "ground_state": {"method": "r²SCAN+rVV10", "program": "dft", "energy_above_hull_meV_per_atom": 116, "magnetic_order": "none"}, "notes_on_the_results": {"notes": ["Every transition is moved up by 0.60 eV, which makes the least direct gap 2.83 eV, as in HSE06. The band gap in HSE06 is 2.55 eV, and without phonons nothing is absorbed between the two.", "The transition across r²SCAN+rVV10's least direct gap, at Γ, is weak: its Kane energy 2|p|²/m is 0.94 eV, as a mean over polarisations. The first transition at that point whose mean Kane energy is 1 eV or more lies 2.08 eV higher. But absorption is strong just above that gap, so the transition across the least direct gap doesn't describe the edge.", "Some polarisation reaches 1 per μm at 2.83 eV, and at 3.35 eV all of them do, a spread of 0.51 eV. The first polarisation lies at 37° from c and the last at 12° from b, 86° apart.", "Up to 10 eV, the mean ε₂, smoothed, has 5 peaks, of which the lowest in energy and the most prominent are 3.1 at 3.1 eV, 1.6 at 5.6 eV, 2.0 at 6.2 eV and 1.9 at 7.4 eV.", "The mean index rises by 0.1671 from 656 to 486 nm, for an Abbe number of 5.3, which doesn't count, since with phonons the crystal would absorb some of that light across its indirect gap.", "Sunlight (AM1.5G) offers 5.6 mA/cm² above the band gap of 2.55 eV, of which a film 500 nm thick on a mirror, with no reflection at its front, absorbs 2.9 by direct transitions. With only the radiative loss of a perfect absorber with that gap, a film's efficiency would be 5.9%."]}, "run_times": {"this_property": ["HSE06 single point with band energies (62 atoms, 16 k-points, bands at 5 k-points): 35 s on 32 vCPUs (AMD EPYC).", "r²SCAN+rVV10 single point with independent-particle optics, 2 runs (62 atoms, 40 k-points): 46 s (1 k-point for the optics, 80 empty bands) and 9.6 min (147 empty bands) on 16 vCPUs (AMD EPYC).", "Together these used 3.1 vCPU-hours."]}}